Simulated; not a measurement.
{"formula": "CuCdGaS3", "space_group": "Cm", "property": "surface energy and band edges", "of": {"face": "(1 1 0)", "terminations": ["Cu, with S at 0.55 Å beneath it as cut", "S, with Ga at 0.63 Å beneath it as cut"]}, "method": {"name": "r²SCAN on a slab", "program": "dft"}, "notes": ["The cut breaks 5.9 Cu–S (2.28 to 2.31 Å), 2.9 Cd–S (2.53 Å) and 2.9 Ga–S (2.36 Å) bonds per nm², for the two new faces together.", "The slab's two sides differ, so its energy and stress are their means, and any pair of numbers is in the order of the terminations.", "The slab is bare and stoichiometric. A learned potential (PET-OMat) chose its cut.", "The remaining notes are on the crystal's structure and ground state.", "r²SCAN puts Cu's and Ag's filled d levels too high, so such a compound's gap is typically 0.6 to 1.1 eV too narrow, and can close."], "caution": "Some of these results are doubtful; see the notes after them.", "values": {"mean_surface_energy_J_per_m2": null, "ionisation_energy_eV": null, "electron_affinity_eV": null}, "structure": {"cell": {"a": 12.859, "b": 3.847, "c": 5.548, "beta": 115.39}, "sites": [["Cu", "2a", 0, 0, 0], ["Cd", "2a", 0.3315, 0, 0.3166], ["Ga", "2a", 0.6579, 0, 0.6318], ["S", "2a", 0.1497, 0, 0.87], ["S", "2a", 0.5075, 0, 0.2279], ["S", "2a", 0.8307, 0, 0.6121]], "relaxed_in": "r²SCAN", "starting_structure": "a calculated one, made by putting other elements into a structure from the Materials Project or the Crystallography Open Database and relaxing it with the learned potential PET-OMat", "slab": {"atoms": 36, "thickness_A": 21.9, "surface_cell": {"a": 5.55, "b": 6.71, "gamma": 114.3}}}, "ground_state": {"method": "r²SCAN", "program": "dft", "energy_above_hull_meV_per_atom": 28, "magnetic_order": "none"}, "notes_on_the_results": {"notes": ["As cut, the slab seems to have an electric field inside, from a polar cut or from charge that passes between its sides, and it wasn't relaxed. Another termination of this face needn't have one. Such a field tilts a slab's levels, and makes its energy depend on its thickness. So its figures are unreliable, and none is given as a value."], "on_the_method": {"known_error": "None applies, since it gives no value."}}, "run_times": {"this_property": ["The learned potential PET-OMat, first guess at the structure, which DFT may not use (6 atoms): 14 s on 4 vCPUs (AMD EPYC).", "The learned potential PET-OMat, screening and relaxations of candidate slabs, 5 runs (at most 128 atoms): from 41 s (1 face) to 3.0 min (14 faces) on 16 vCPUs, summing to 6.1 min.", "r²SCAN relaxation in a fixed cell, 2 runs (8 k-points, cell with vacuum, 5 steps): 29 s (36 atoms) and 84 s (54 atoms) on 16 vCPUs (AMD EPYC).", "r²SCAN single point, 19 runs: from 12 s (12 atoms, 140 k-points) to 5.2 min (72 atoms, 54 k-points, cell with vacuum) on 16 vCPUs (AMD EPYC), summing to 25 min.", "r²SCAN single point, 7 runs: from 18 s (6 atoms, 324 k-points) to 46 s (12 atoms, 150 k-points) on 4 vCPUs, summing to 3.4 min.", "r²SCAN single point with band energies (54 atoms, 18 k-points, bands at 22 k-points, cell with vacuum): 2.7 min on 16 vCPUs (AMD EPYC).", "r²SCAN single point with band energies, 2 runs (6 atoms, bands at 1 k-point): 9 s (135 k-points) and 10 s (144 k-points) on 4 vCPUs (AMD EPYC).", "HSE06 single point with band energies (6 atoms, 135 k-points, bands at 1 k-point): 22 s on 16 vCPUs (AMD EPYC).", "HSE06 single point (36 atoms, 6 k-points, cell with vacuum): 13 min on 16 vCPUs (AMD EPYC).", "Together these used 13 vCPU-hours.", "These runs were for 7 cuts of its faces together."]}}